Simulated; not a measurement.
{"formula": "Sr2Zn3Ga5", "space_group": "Ibam", "property": "optical response and colour of a metal", "method": {"name": "r²SCAN", "program": "dft", "known_error": "In our tests on 21 metals, its reflectance near 633 nm missed the measured one by 4 percentage points in the median, but by 19 to 28 in copper, TiN and AuAl₂, and in an earlier test by 38 in VN."}, "notes": ["The spectrum is that of independent particles, without local fields or spin–orbit coupling. The free electrons' damping isn't calculated, but taken as 0.1 eV. The transitions between bands are smeared by 0.1 eV, and their lifetimes, which would smooth peaks and dips, are left out.", "A reflectance is a flat surface's at normal incidence, and the colour is that of its mirror reflection in daylight. They and ε are means over polarisations. The film is free-standing and has that mean ε, and the sunlight is AM1.5G. The sphere is far smaller than the wavelength, and a value for a range is a mean over photon energy.", "The lowest plasmon is taken as the first energy at which ε₁ rises through zero with an ε₂ under 2, or under 5 if that zero is sharp. The strongest peak of energy loss can lie far higher. Over 8 eV ε₁ often grazes zero, so the plasmon can be many eV wide, and another zero could have counted. Its energy hasn't been tested against measurement."], "structure": {"cell": {"a": 10.907, "b": 12.183, "c": 6.093}, "sites": [["Sr", "8j", 0.2493, 0.3745, 0], ["Zn", "4a", 0, 0, 0.25], ["Zn", "8j", 0.1329, 0.6243, 0], ["Ga", "4b", 0.5, 0, 0.25], ["Ga", "8g", 0, 0.2484, 0.25], ["Ga", "8j", 0.1356, 0.1238, 0]], "relaxed_in": "r²SCAN", "starting_structure": "a calculated one from the Alexandria database"}, "values": {"unscreened_plasma_energy_of_free_electrons_eV": 4.96, "least_unscreened_plasma_energy_over_polarisations_eV": 4.71, "polarisation_of_plasmon_and_onset": "along b", "lowest_plasmon_eV": 12.59, "interband_onset_eV": null, "reflectance_percent": {"450 nm": 55, "550 nm": 56, "633 nm": 57, "650 nm": 57}, "permittivity_at_633_nm": {"ε1": -3.5, "ε2": 21}, "interband_ε2": {"0.5 eV": 51, "0.75 eV": 30, "1 eV": 19, "1.25 eV": 14, "1.5 eV": 20, "2 eV": 20, "3 eV": 16, "5 eV": 5.3}, "plasmonic_quality_−ε1/ε2_at_633_nm": 0.17, "colour_CIELAB": {"L*": 80, "a*": 1, "b*": 1, "C*": 1}, "sunlight_absorbed_by_an_opaque_piece_percent": 37, "daylight_through_a_10_nm_film_percent": 23, "width_of_hyperbolic_range_eV": 0.0, "absorption_of_a_small_sphere_in_water_um2_per_um3": {"400 to 700 nm": 14, "700 to 1350 nm": 6.8}, "mean_interband_ε2_from_800_to_2500_nm": 24}, "ground_state": {"method": "r²SCAN", "program": "dft", "energy_above_hull_meV_per_atom": 5, "magnetic_order": "none"}, "notes_on_the_results": {"notes": ["The free electrons' plasma energy is 4.96 eV (4.7 along a, 5.2 along b and 4.9 along c). The plasmon is given for light polarised along b, where the crystal conducts best. With the transitions between bands, the lowest plasmon lies at 12.59 eV, where that polarisation's ε₁ rises through zero and ε₂, with the free electrons' part, is 0.39.", "Up to 8 eV, the mean ε₂ of the transitions between bands has a local peak of 22 at 1.8 eV. For light polarised along b, the ε₂ of the transitions between bands is already over 1 at 0.3 eV, the lowest energy that is looked at, so no onset is given. A clear window, in which it stays under 1 just above the plasmon, is looked for only where the plasmon lies under 5 eV.", "At 633 nm, by axis, ε is 7.0 + 15i along a, −8.2 + 23i along b and −9.3 + 24i along c. Depending on the polarisation, it reflects 44% along a, 63% along b and 65% along c, a contrast of 20 points by the unrounded values.", "Between 0.5 and 5 eV, a small sphere of it in water absorbs with its most prominent peak at 1.46 eV, where its cross-section for each volume is 10 μm² per μm³ and ε is −3.2 + 8.2i for the polarisation that absorbs most. By 5 eV that cross-section has risen further, to 91. The sphere's plasmon needs ε₁ near −3.5 and a small ε₂.", "From 1.54 eV to 2.91 eV, ε₁ is negative for one polarisation and positive for another, and that is the widest of several such stretches. But to count as hyperbolic it has to be larger in size than ε₂ in both, and no such range is 0.05 eV wide. Within that stretch it comes nearest at 2.00 eV, where ε is 6.9 + 16i along a, −8.2 + 22i along b and −9.1 + 22i along c."]}, "run_times": {"this_property": ["r²SCAN single point with independent-particle optics (20 atoms, 144 k-points, 259 bands, k·p interpolation between the k-points): 89 s on 16 vCPUs (AMD EPYC)."]}}